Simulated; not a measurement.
{"subject": "A step of wet etching: the Si–O bond of SiF₃–OSi(OH)₃, attacked in water by HCl, with 3 further water molecules", "context": "The cluster is a free molecule that stands for one site of SiO₂, with no lattice to hold it. The etchant is met in hydrochloric acid and the SC-2 clean. Clusters and etchants are crossed systematically, so this needn't be a workable etch, and one step's rate isn't a film's etch rate.", "cluster_smiles": "O[Si](O)(O)[O:2][Si:1](F)(F)F", "etchant_smiles": "[ClH:3]", "numbered_atoms": "1 is the centre, 2 leaves it, and 3 or an atom like it attacks. Protons on N, O, S and halogens are free to move, so the names are of the starting forms.", "total_charge": 0, "method": {"search": "A learned potential (OrbMol-v2), with a correction for the solvent that we fitted to DFT, searched at random for the complexes, intermediates and saddles, with protons passing directly or by way of the other molecules. It kept only paths on which the named etchant breaks the named bond, though a water may bind the centre too, and which leave the cluster's other bonds whole. So an attack by another of the molecules, on another bond or on a capping group may be faster. Most of that search ran on a quicker network that we taught to copy the potential, which then refined the lowest. All structures are closed shells, so no path by way of radicals, or of the solid's own electrons and holes, was searched.", "structures_and_vibrations": "B3LYP-D4 in PySCF, in a C-PCM continuum of water with SMD's radii (but at least 2 Å for metals), then converged the lowest candidates, followed each saddle downhill to both its ends by relaxations in short steps, and gave the vibrations, by differences of its forces. Its basis is def2-SVP on H to F, and def2-TZVP on heavier atoms without the main groups' f functions, with diffuse functions on N, chalcogens and halogens. Every structure, vibration and energy here is from DFT or beyond. ", "energies": "Final energies are single points by PySCF, in the def2-TZVPD basis with density fitting, in SMD's continuum of water at 25 °C, with SMD18's radii for Br and I and at least 2 Å for each metal. Elements past Kr have def2's scalar-relativistic core potentials, and there is no other relativity, no spin–orbit coupling and no counterpoise correction. The second continuum is C-PCM, with 1.2 times the van der Waals radii (1.32 Å for H, and at least 2.4 Å for metals) and no surface tensions. The values in a vacuum are on the same structures. There most ions with two or more negative charges don't bind their last electrons, which only the basis holds in. CCSD(T) is a composite estimate of its basis limit in a vacuum, with ωB97M-V's solvation energy added: Hartree–Fock in quadruple zeta, MP2's correlation extrapolated from triple and quadruple zeta (both by PySCF), and Psi4's DLPNO-CCSD(T) less its local MP2 in triple zeta, with its normal cut-offs, but for a tight one on pairs and looser ones on triples. The bases are jun-cc-pV(n+d)Z for H, B to F and Al to Cl, cc-pwCVnZ for the d block, and aug-cc-pwCVnZ less its highest diffuse shell for the heavier p block, with core potentials from Cu on. The d block's outer cores and the heavier p block's d shells are correlated, and other cores are frozen. On 14 small reactions of ours, the local approximation was 0.014 eV (0.6% of their mean size) from canonical CCSD(T) on average, and at most 0.04 eV (3%), and bound every complex a little too weakly.", "charges_and_bond_orders": "Charges, Wiberg's bond orders (both in intrinsic atomic orbitals) and frontier levels are ωB97M-V's in SMD. Atoms are numbered by their lines in that point's own structure, and angles are in degrees.", "free_energies": "A free energy adds to each method's energy the zero-point and thermal terms of a rigid rotor and harmonic oscillator, with Grimme's free-rotor entropy for soft modes, at 1 mol/L. Each state is the lowest arrangement that was found for it, with no symmetry number or entropy of conformers, so values are for one bond. Changes of conformer and of hydrogen bonds, the moves of protons away from an intermediate's centre or within the reactants' and products' complexes, and a metal's uptake of water are all taken to be fast.", "barriers_and_rates": "The barrier is the largest rise in free energy along the path, from the separate reactants, their complex, or any intermediate that is reached before that rise's top. B3LYP-D4, with estimated thermal terms, judges which minima off the path are so reached. But where such a minimum seemed deep enough to raise the barrier, and its way in lay within about 30 kJ/mol of that top, ωB97M-V at 25 °C settles it for all methods. Every method's barrier is along the path that is lowest by ωB97M-V, which needn't be its own lowest. Rates are Eyring's, with no tunnelling or recrossing. The continuum is that of pure water at 25 °C at every temperature, which is a rough stand-in for a hot or concentrated bath, and its own entropy is counted in the energy. Bringing molecules together costs a gas's entropy here, so a barrier from the separate reactants probably grows too fast with temperature, by roughly 15 kJ/mol in 100 K, and these rates give no reliable activation energy."}, "known_errors": "These calculations missed their check against measurements, in every method. On 31 measured rates of molecules in water, ωB97M-V's barriers are 13 kJ/mol (17%) off on average, which is over a hundredfold in rate. It orders 49 of 53 clearly different pairs of molecules' rates rightly, but its differences are about as far off as the measured ones are large. Against 19 etch rates of Si, Ge and their compounds, each taken as one site's barrier, it's 27 kJ/mol (30%) off, and orders only 16 of 21 clear pairs rightly, so it doesn't predict selectivities. Its 22 activation energies are 30 kJ/mol (51%) too low on average. No molecule tested an oxidation, fluoride's attack on Si, or any bond of Si or Ge but Si–O, and nothing tested HfO₂, ZrO₂, a low-k film or any III–V compound but AlN. For Si–O bonds, ωB97M-V's barriers are 13 kJ/mol (19%) too high on average for four methylsiloxanes with H₃O⁺ and OH⁻, but 30 (30%) too low against six etch rates of silica. In our own tests, three new searches in place of the one, with an earlier and less thorough way of following them up, moved 102 barriers by 4 kJ/mol (6%) on average, 13 of them by over 10, and by at most 26. Converging and vibrating the structures again in a triple-zeta basis on every atom moved 21 smaller cases' barriers by 1.2 kJ/mol (1.4%) on average, and by at most 4. The forces leave out the grid's response. Adding it, on a finer grid, moved 34 structures' free energies by 0.3 kJ/mol on average (0.4% of a typical barrier), and by at most 3.", "separate_reactants": {"about": "The zero of every level is the cluster alone at 1 mol/L, and the etchant together with its waters at 1 mol/L, each in the continuum. That leaves out the coming together of Cl⁻ and H₃O⁺ from a dilute bath, whose free energy is +22 kJ/mol by ωB97M-V at 1 mol/L, from three waters round each.", "cluster": {"centre": "Si6", "centre's_charge": 2.16, "centre's_neighbours": [{"atoms": "Si6–O5", "group": "O(Si), which leaves", "length_ang": 1.58, "bond_order": 0.79, "charge": -1.03, "hydrogen_bonds_accepted": 0}, {"atoms": "Si6–F7", "group": "F", "length_ang": 1.584, "bond_order": 0.66, "charge": -0.57, "hydrogen_bonds_accepted": 0, "angle_from_the_leaving_atom": 112}, {"atoms": "Si6–F8", "group": "F", "length_ang": 1.582, "bond_order": 0.67, "charge": -0.57, "hydrogen_bonds_accepted": 0, "angle_from_the_leaving_atom": 111}, {"atoms": "Si6–F9", "group": "F", "length_ang": 1.584, "bond_order": 0.66, "charge": -0.57, "hydrogen_bonds_accepted": 0, "angle_from_the_leaving_atom": 112}], "highest_filled_eV": -11.769, "lowest_empty_eV": 0.443, "imaginary_modes_counted_as_real_per_cm": ["36i"]}, "etchant_with_its_waters": {"molecules": "Cl⁻ + H₃O⁺ + 2 H₂O", "highest_filled_eV": -9.665}}, "mechanism": "associative: the centre takes a new group, and the bond breaks afterwards", "lowest_path_found": [{"point": "the reactants' complex", "molecules": "Si₂H₃O₄F₃ + Cl⁻ + H₃O⁺ + 2 H₂O", "free_energy_at_25_C_kJ_per_mol": {"ωB97M-V": 15.1, "PBE0-D3(BJ)": 13.0, "r²SCAN-D4": 11.7, "LC-ωPBE-D3(BJ)": 17.4, "ωB97M-V in C-PCM": 16.8}, "energy_without_thermal_terms_by_ωB97M-V_kJ_per_mol": -46.6, "centre": "Si6", "centre's_charge": 2.14, "centre's_neighbours": [{"atoms": "Si6–O5", "group": "O(Si), which leaves", "length_ang": 1.579, "bond_order": 0.78, "charge": -1.02, "hydrogen_bonds_accepted": 0}, {"atoms": "Si6–F7", "group": "F", "length_ang": 1.583, "bond_order": 0.66, "charge": -0.56, "hydrogen_bonds_accepted": 0, "angle_from_the_leaving_atom": 114}, {"atoms": "Si6–F8", "group": "F", "length_ang": 1.582, "bond_order": 0.66, "charge": -0.56, "hydrogen_bonds_accepted": 0, "angle_from_the_leaving_atom": 113}, {"atoms": "Si6–F9", "group": "F", "length_ang": 1.591, "bond_order": 0.65, "charge": -0.57, "hydrogen_bonds_accepted": 0, "angle_from_the_leaving_atom": 109}]}, {"point": "saddle 1", "what": "Between the two ends of its descents, Si6–Cl10 forms and Si6–O11 forms.", "unstable_mode_per_cm": "68i", "that_mode_mostly_changes": ["Si6–O11"], "free_energy_at_25_C_kJ_per_mol": {"ωB97M-V": 71.5, "PBE0-D3(BJ)": 78.3, "r²SCAN-D4": 74.9, "LC-ωPBE-D3(BJ)": 74.0, "ωB97M-V in C-PCM": 78.6}, "energy_without_thermal_terms_by_ωB97M-V_kJ_per_mol": 5.5, "centre": "Si6", "centre's_charge": 1.92, "centre's_neighbours": [{"atoms": "Si6–O5", "group": "O(Si), which leaves", "length_ang": 1.641, "bond_order": 0.68, "charge": -1.02, "hydrogen_bonds_accepted": 0}, {"atoms": "Si6–F7", "group": "F", "length_ang": 1.655, "bond_order": 0.56, "charge": -0.62, "hydrogen_bonds_accepted": 0, "angle_from_the_leaving_atom": 94}, {"atoms": "Si6–F8", "group": "F", "length_ang": 1.634, "bond_order": 0.57, "charge": -0.58, "hydrogen_bonds_accepted": 1, "angle_from_the_leaving_atom": 103}, {"atoms": "Si6–F9", "group": "F", "length_ang": 1.632, "bond_order": 0.6, "charge": -0.59, "hydrogen_bonds_accepted": 0, "angle_from_the_leaving_atom": 153}, {"atoms": "Si6–Cl10", "group": "Cl", "length_ang": 2.368, "bond_order": 0.52, "charge": -0.52, "hydrogen_bonds_accepted": 1, "angle_from_the_leaving_atom": 87}, {"atoms": "Si6–O11", "group": "OH₂", "length_ang": 2.697, "bond_order": 0.09, "charge": -0.72, "hydrogen_bonds_accepted": 1, "angle_from_the_leaving_atom": 79}]}, {"point": "intermediate 1", "what": "an adduct", "molecules": "Si₂H₅O₅ClF₃⁻ + H₃O⁺ + H₂O", "free_energy_at_25_C_kJ_per_mol": {"ωB97M-V": 48.4, "PBE0-D3(BJ)": 57.9, "r²SCAN-D4": 53.1, "LC-ωPBE-D3(BJ)": 47.7, "ωB97M-V in C-PCM": 58.7}, "energy_without_thermal_terms_by_ωB97M-V_kJ_per_mol": -19.7, "centre": "Si6", "centre's_charge": 1.87, "centre's_neighbours": [{"atoms": "Si6–O5", "group": "O(Si), which leaves", "length_ang": 1.706, "bond_order": 0.59, "charge": -1.03, "hydrogen_bonds_accepted": 0}, {"atoms": "Si6–F7", "group": "F", "length_ang": 1.659, "bond_order": 0.55, "charge": -0.62, "hydrogen_bonds_accepted": 0, "angle_from_the_leaving_atom": 95}, {"atoms": "Si6–F8", "group": "F", "length_ang": 1.696, "bond_order": 0.49, "charge": -0.6, "hydrogen_bonds_accepted": 1, "angle_from_the_leaving_atom": 92}, {"atoms": "Si6–F9", "group": "F", "length_ang": 1.669, "bond_order": 0.54, "charge": -0.63, "hydrogen_bonds_accepted": 0, "angle_from_the_leaving_atom": 171}, {"atoms": "Si6–Cl10", "group": "Cl", "length_ang": 2.349, "bond_order": 0.53, "charge": -0.57, "hydrogen_bonds_accepted": 0, "angle_from_the_leaving_atom": 90}, {"atoms": "Si6–O11", "group": "OH₂", "length_ang": 1.946, "bond_order": 0.36, "charge": -0.68, "hydrogen_bonds_accepted": 0, "angle_from_the_leaving_atom": 87}]}, {"point": "saddle 2", "what": "Between the two ends of its descents, H23 moves from O11 to O5.", "unstable_mode_per_cm": "510i", "that_mode_mostly_changes": ["O11–H23", "O5–H23"], "free_energy_at_25_C_kJ_per_mol": {"ωB97M-V": 47.4, "PBE0-D3(BJ)": 58.6, "r²SCAN-D4": 50.9, "LC-ωPBE-D3(BJ)": 45.7, "ωB97M-V in C-PCM": 59.3}, "energy_without_thermal_terms_by_ωB97M-V_kJ_per_mol": -15.1, "note": "By ωB97M-V, with the thermal terms, it lies under a neighbouring minimum, and so is no barrier from that side.", "centre": "Si6", "centre's_charge": 1.83, "centre's_neighbours": [{"atoms": "Si6–O5", "group": "OH(Si), which leaves", "length_ang": 1.831, "bond_order": 0.45, "charge": -0.91, "hydrogen_bonds_accepted": 0}, {"atoms": "Si6–F7", "group": "F", "length_ang": 1.678, "bond_order": 0.51, "charge": -0.62, "hydrogen_bonds_accepted": 0, "angle_from_the_leaving_atom": 88}, {"atoms": "Si6–F8", "group": "F", "length_ang": 1.659, "bond_order": 0.54, "charge": -0.63, "hydrogen_bonds_accepted": 0, "angle_from_the_leaving_atom": 89}, {"atoms": "Si6–F9", "group": "F", "length_ang": 1.677, "bond_order": 0.53, "charge": -0.61, "hydrogen_bonds_accepted": 1, "angle_from_the_leaving_atom": 90}, {"atoms": "Si6–Cl10", "group": "Cl", "length_ang": 2.228, "bond_order": 0.66, "charge": -0.52, "hydrogen_bonds_accepted": 0, "angle_from_the_leaving_atom": 178}, {"atoms": "Si6–O12", "group": "OH₂", "length_ang": 1.885, "bond_order": 0.4, "charge": -0.68, "hydrogen_bonds_accepted": 0, "angle_from_the_leaving_atom": 88}], "other_changing_bonds": [{"atoms": "O5–H23", "length_ang": 1.203, "bond_order": 0.41}, {"atoms": "O11–H23", "length_ang": 1.215, "bond_order": 0.41}]}, {"point": "intermediate 2", "what": "an adduct", "molecules": "Si₂H₆O₅ClF₃ + 2 H₂O", "free_energy_at_25_C_kJ_per_mol": {"ωB97M-V": 47.2, "PBE0-D3(BJ)": 57.3, "r²SCAN-D4": 51.6, "LC-ωPBE-D3(BJ)": 45.3, "ωB97M-V in C-PCM": 52.5}, "energy_without_thermal_terms_by_ωB97M-V_kJ_per_mol": -16.5, "centre": "Si6", "centre's_charge": 1.86, "centre's_neighbours": [{"atoms": "Si6–O5", "group": "OH(Si), which leaves", "length_ang": 1.904, "bond_order": 0.39, "charge": -0.85, "hydrogen_bonds_accepted": 0}, {"atoms": "Si6–F7", "group": "F", "length_ang": 1.656, "bond_order": 0.56, "charge": -0.62, "hydrogen_bonds_accepted": 0, "angle_from_the_leaving_atom": 179}, {"atoms": "Si6–F8", "group": "F", "length_ang": 1.661, "bond_order": 0.54, "charge": -0.62, "hydrogen_bonds_accepted": 0, "angle_from_the_leaving_atom": 86}, {"atoms": "Si6–F9", "group": "F", "length_ang": 1.659, "bond_order": 0.53, "charge": -0.62, "hydrogen_bonds_accepted": 0, "angle_from_the_leaving_atom": 86}, {"atoms": "Si6–Cl10", "group": "Cl", "length_ang": 2.252, "bond_order": 0.62, "charge": -0.49, "hydrogen_bonds_accepted": 1, "angle_from_the_leaving_atom": 89}, {"atoms": "Si6–O11", "group": "OH₂", "length_ang": 1.841, "bond_order": 0.44, "charge": -0.7, "hydrogen_bonds_accepted": 0, "angle_from_the_leaving_atom": 88}]}, {"point": "saddle 3", "what": "Between the two ends of its descents, Si6–O5 breaks.", "unstable_mode_per_cm": "47i", "that_mode_mostly_changes": ["O5–Si6"], "free_energy_at_25_C_kJ_per_mol": {"ωB97M-V": 69.3, "PBE0-D3(BJ)": 74.7, "r²SCAN-D4": 73.3, "LC-ωPBE-D3(BJ)": 67.8, "ωB97M-V in C-PCM": 77.4}, "energy_without_thermal_terms_by_ωB97M-V_kJ_per_mol": 3.9, "centre": "Si6", "centre's_charge": 1.89, "centre's_neighbours": [{"atoms": "Si6–O5", "group": "OH(Si), which leaves", "length_ang": 3.193, "bond_order": 0, "charge": -0.9, "hydrogen_bonds_accepted": 0}, {"atoms": "Si6–F7", "group": "F", "length_ang": 1.654, "bond_order": 0.55, "charge": -0.62, "hydrogen_bonds_accepted": 0, "angle_from_the_leaving_atom": 85}, {"atoms": "Si6–F8", "group": "F", "length_ang": 1.654, "bond_order": 0.55, "charge": -0.62, "hydrogen_bonds_accepted": 0, "angle_from_the_leaving_atom": 80}, {"atoms": "Si6–F9", "group": "F", "length_ang": 1.619, "bond_order": 0.6, "charge": -0.6, "hydrogen_bonds_accepted": 0, "angle_from_the_leaving_atom": 177}, {"atoms": "Si6–Cl10", "group": "Cl", "length_ang": 2.148, "bond_order": 0.77, "charge": -0.43, "hydrogen_bonds_accepted": 0, "angle_from_the_leaving_atom": 73}, {"atoms": "Si6–O12", "group": "OH₂", "length_ang": 1.742, "bond_order": 0.55, "charge": -0.72, "hydrogen_bonds_accepted": 0, "angle_from_the_leaving_atom": 73}]}, {"point": "the products' complex", "molecules": "SiHOClF₃⁻ + SiH₄O₄ + H₃O⁺ + H₂O", "free_energy_at_25_C_kJ_per_mol": {"ωB97M-V": 57.1, "PBE0-D3(BJ)": 59.8, "r²SCAN-D4": 60.7, "LC-ωPBE-D3(BJ)": 54.3, "ωB97M-V in C-PCM": 73.2}, "energy_without_thermal_terms_by_ωB97M-V_kJ_per_mol": -13.3, "centre": "Si6", "centre's_charge": 1.87, "centre's_neighbours": [{"atoms": "Si6–O5", "group": "OH(Si), which leaves", "length_ang": 4.983, "bond_order": 0, "charge": -0.93, "hydrogen_bonds_accepted": 0}, {"atoms": "Si6–F7", "group": "F", "length_ang": 1.68, "bond_order": 0.53, "charge": -0.64, "hydrogen_bonds_accepted": 0}, {"atoms": "Si6–F8", "group": "F", "length_ang": 1.698, "bond_order": 0.49, "charge": -0.61, "hydrogen_bonds_accepted": 1}, {"atoms": "Si6–F9", "group": "F", "length_ang": 1.632, "bond_order": 0.6, "charge": -0.6, "hydrogen_bonds_accepted": 0}, {"atoms": "Si6–Cl10", "group": "Cl", "length_ang": 2.12, "bond_order": 0.79, "charge": -0.42, "hydrogen_bonds_accepted": 0}, {"atoms": "Si6–O12", "group": "OH", "length_ang": 1.68, "bond_order": 0.66, "charge": -0.85, "hydrogen_bonds_accepted": 1}]}], "barrier": {"at_25_C_kJ_per_mol": {"ωB97M-V": 71.5, "PBE0-D3(BJ)": 78.3, "r²SCAN-D4": 74.9, "LC-ωPBE-D3(BJ)": 74.0, "ωB97M-V in C-PCM": 78.6}, "range_over_the_methods_kJ_per_mol": 7.1, "that_range_as_percent_of_ωB97M-V's_barrier": 10, "by_ωB97M-V_it_runs": "from the separate reactants to saddle 1", "its_parts_by_ωB97M-V_kJ_per_mol": {"energy_in_a_vacuum": -30.5, "the_continuum": 36.0, "zero_point_energy": 9.8, "thermal_enthalpy": 0.0, "minus_T_times_entropy": 56.2}, "the_same_rise_by_the_structures'_B3LYP-D4_kJ_per_mol": 66.4}, "rates": [{"celsius": 25, "barrier_by_ωB97M-V_kJ_per_mol": 71.5, "log10_of_the_rate_per_second_with_1_mol_per_L_of_etchant_with_its_parts_together": {"ωB97M-V": 0.3, "PBE0-D3(BJ)": -0.9, "r²SCAN-D4": -0.3, "LC-ωPBE-D3(BJ)": -0.2, "ωB97M-V in C-PCM": -1.0}}, {"celsius": 80, "barrier_by_ωB97M-V_kJ_per_mol": 81.9, "log10_of_the_rate_per_second_with_1_mol_per_L_of_etchant_with_its_parts_together": {"ωB97M-V": 0.7, "PBE0-D3(BJ)": -0.3, "r²SCAN-D4": 0.2, "LC-ωPBE-D3(BJ)": 0.4, "ωB97M-V in C-PCM": -0.3}}], "other_minima": [{"point": "intermediate 3", "what": "an adduct", "molecules": "Si₂H₅O₅F₃ + Cl⁻ + H₃O⁺ + H₂O", "free_energy_at_25_C_kJ_per_mol": {"ωB97M-V": 20.9, "PBE0-D3(BJ)": 20.3, "r²SCAN-D4": 18.2, "LC-ωPBE-D3(BJ)": 19.5, "ωB97M-V in C-PCM": 30.2}, "energy_without_thermal_terms_by_ωB97M-V_kJ_per_mol": -45.9, "centre": "Si6", "centre's_charge": 2.06, "centre's_neighbours": [{"atoms": "Si6–O5", "group": "O(Si), which leaves", "length_ang": 1.621, "bond_order": 0.7, "charge": -1.02, "hydrogen_bonds_accepted": 0}, {"atoms": "Si6–F7", "group": "F", "length_ang": 1.614, "bond_order": 0.62, "charge": -0.58, "hydrogen_bonds_accepted": 0, "angle_from_the_leaving_atom": 122}, {"atoms": "Si6–F8", "group": "F", "length_ang": 1.625, "bond_order": 0.6, "charge": -0.58, "hydrogen_bonds_accepted": 1, "angle_from_the_leaving_atom": 120}, {"atoms": "Si6–F9", "group": "F", "length_ang": 1.654, "bond_order": 0.57, "charge": -0.62, "hydrogen_bonds_accepted": 0, "angle_from_the_leaving_atom": 96}, {"atoms": "Si6–O11", "group": "OH₂", "length_ang": 1.922, "bond_order": 0.38, "charge": -0.69, "hydrogen_bonds_accepted": 0, "angle_from_the_leaving_atom": 86}]}], "net_reaction": {"about": "That bond's reaction with the neutral reagent, between separate molecules in the continuum with no explicit water, each at 1 mol/L but for water, which is pure. Against eight measured equilibria, ωB97M-V's net reactions are 28 kJ/mol (109%) too favourable for the four in which HF replaces a borate's OH, and 6 (47%) off on average for the rest.", "smiles": "Cl + O[Si](O)(O)O[Si](F)(F)F >> F[Si](F)(F)Cl + O[Si](O)(O)O", "free_energy_at_25_C_kJ_per_mol": {"ωB97M-V": 31.0, "PBE0-D3(BJ)": 27.8, "r²SCAN-D4": 30.8, "LC-ωPBE-D3(BJ)": 31.6, "CCSD(T)": 33.9, "ωB97M-V in C-PCM": 37.7}, "energy_without_thermal_terms_by_ωB97M-V_kJ_per_mol": 34.4}, "other_saddles_or_held_points": {"about": "These are the structures' own B3LYP-D4 energies, with no thermal terms, above the reactants' complex. None is on the paths above.", "list": [{"between": ["intermediate 3", "intermediate 1"], "is_a_saddle": true, "energy_kJ_per_mol": 66.3, "changing_bonds_ang": ["Si–Cl 3.26"]}, {"between": ["the products' complex", "an adduct"], "is_a_saddle": true, "energy_kJ_per_mol": 73.2, "changing_bonds_ang": ["O–Si 2.24"]}, {"between": ["intermediate 2", "an adduct"], "is_a_saddle": true, "energy_kJ_per_mol": 75.5, "changing_bonds_ang": ["Si–Cl 3.00", "O–H 1.05", "O–H 1.45"]}, {"between": ["intermediate 3", "an adduct"], "is_a_saddle": true, "energy_kJ_per_mol": 76.6, "changing_bonds_ang": ["O–H 1.61", "O–H 1.39", "O–H 1.02", "O–H 1.08"]}, {"between": ["intermediate 2", "an adduct"], "is_a_saddle": true, "energy_kJ_per_mol": 92.4, "changing_bonds_ang": ["O–H 2.06"]}]}, "starts_in_the_search": 8607, "series": ["Si–OSi(OH)₃, with OH or F on the centre, in which what changes is the number of F groups on the centre", "SiF–OSi(OH)₃, with F or OSi(OH)₃ on the centre, in which what changes is the number of OSi(OH)₃ groups on the centre", "SiF₃ bound to another Si through O, in which what changes is the group that leaves", "SiF₃ bound to a glass's dopant through O, in which what changes is the group that leaves", "MF₃–OM(OH)₃, in which what changes is the element M", "MF₃–OSi(OH)₃, in which what changes is the element M", "SiF₃–OSi(OH)₃ with each etchant"], "structures_ang": {"the separate cluster": ["O -0.281 1.280 1.276", "Si -0.908 -0.029 0.536", "O -2.305 0.234 -0.246", "O -1.263 -1.268 1.523", "O 0.275 -0.456 -0.522", "Si 1.671 -0.263 -1.237", "F 1.926 1.240 -1.670", "F 1.758 -1.148 -2.545", "F 2.882 -0.685 -0.307", "H -0.795 1.749 1.951", "H -2.367 0.950 -0.896", "H -0.592 -1.604 2.136"], "the reactants' complex": ["O -0.600 -2.041 -0.631", "Si 0.204 -1.727 0.726", "O 0.642 -3.080 1.510", "O -0.736 -0.756 1.672", "O 1.603 -0.945 0.403", "Si 2.791 0.084 0.557", "F 2.449 1.348 1.448", "F 3.386 0.556 -0.831", "F 4.006 -0.623 1.302", "Cl -0.611 -0.108 -2.983", "O 0.712 1.706 -0.825", "O -1.375 1.609 0.613", "O -2.974 1.065 -1.290", "H -0.601 -1.411 -1.403", "H -0.030 -3.707 1.820", "H -0.516 -0.662 2.613", "H 0.401 1.201 -1.616", "H -0.508 1.758 0.064", "H 1.016 2.565 -1.159", "H -1.215 0.752 1.106", "H -2.097 1.398 -0.101", "H -3.615 0.368 -1.078", "H -2.331 0.649 -1.916"], "saddle 1": ["O -0.902 -0.687 2.717", "Si -0.152 0.328 1.679", "O 1.458 -0.009 1.844", "O -0.522 1.872 2.032", "O -0.435 0.016 0.128", "Si -1.116 0.196 -1.354", "F -2.663 0.008 -0.797", "F -0.925 -1.277 -2.037", "F -1.653 1.090 -2.610", "Cl 1.003 0.947 -2.097", "O -1.417 2.686 -0.362", "O 1.000 -3.007 -0.813", "O 2.481 -1.030 -0.316", "H -1.821 -0.505 2.963", "H 1.868 -0.081 2.719", "H -0.845 2.382 1.248", "H -2.347 2.953 -0.443", "H -0.924 3.327 -0.898", "H 1.919 -1.895 -0.509", "H 1.397 -3.672 -1.399", "H 2.192 -0.686 0.593", "H 0.269 -2.608 -1.324", "H 2.133 -0.349 -0.964"], "intermediate 1": ["O -1.023 -1.082 1.837", "Si -1.485 -0.092 0.603", "O -2.683 0.841 1.202", "O -1.989 -0.962 -0.707", "O -0.152 0.649 0.121", "Si 0.420 1.598 -1.176", "F 0.938 2.852 -0.222", "F 1.921 0.811 -1.154", "F 0.826 2.370 -2.600", "Cl -1.700 2.589 -1.390", "O -0.217 0.189 -2.358", "O 2.542 -1.433 0.147", "O 1.472 -1.539 2.357", "H -1.678 -1.562 2.367", "H -2.940 1.585 0.630", "H -2.915 -1.228 -0.812", "H -0.970 -0.347 -1.997", "H -0.459 0.482 -3.253", "H 3.511 -1.464 0.197", "H 1.806 -0.830 2.934", "H 1.975 -1.469 1.392", "H 2.316 -0.592 -0.319", "H 0.484 -1.365 2.203"], "saddle 2": ["O 0.707 3.210 0.212", "Si 1.088 1.821 -0.558", "O 2.617 1.335 -0.275", "O 1.071 2.000 -2.177", "O -0.033 0.676 -0.131", "Si -0.555 0.253 1.572", "F 0.973 0.706 2.097", "F -1.961 -0.371 0.951", "F -1.173 1.799 1.775", "Cl -1.137 -0.328 3.642", "O -1.093 -0.614 -1.878", "O 0.180 -1.464 1.315", "O -0.805 -2.958 -0.635", "H -0.003 3.138 0.875", "H 2.830 1.069 0.633", "H 0.307 2.422 -2.597", "H -1.613 -3.448 -0.410", "H -1.022 -1.560 -1.569", "H -0.596 -0.549 -2.711", "H -0.190 -2.059 0.594", "H 1.151 -1.515 1.288", "H -0.188 -3.616 -0.996", "H -0.555 0.053 -1.017"], "intermediate 2": ["O -2.539 -0.653 -1.219", "Si -1.689 -0.520 0.155", "O -2.580 0.079 1.374", "O -1.073 -1.937 0.679", "O -0.385 0.493 -0.104", "Si 0.871 0.578 -1.532", "F 1.988 0.640 -2.754", "F 1.203 2.118 -1.009", "F 0.462 -1.002 -1.831", "Cl -0.763 1.320 -2.892", "O 2.146 -0.042 -0.357", "O 1.650 -2.094 1.040", "O -0.072 2.286 1.630", "H -2.212 -0.138 -1.985", "H -3.198 0.807 1.208", "H -1.647 -2.597 1.098", "H 1.966 -0.893 0.212", "H 2.577 0.624 0.205", "H 2.015 -2.897 0.636", "H 0.671 -2.180 0.963", "H 0.178 1.912 2.491", "H -0.240 1.241 0.618", "H 0.671 2.857 1.373"], "saddle 3": ["O 2.227 0.464 0.870", "Si 1.522 1.446 -0.250", "O 2.451 2.790 -0.287", "O 1.547 0.683 -1.677", "O -0.044 1.768 0.104", "Si -2.270 -0.364 0.936", "F -1.364 -0.571 2.305", "F -2.831 0.063 -0.560", "F -3.425 -1.441 1.290", "Cl -2.922 1.537 1.694", "O -0.487 -1.007 -2.420", "O -1.017 -1.244 0.104", "O 1.141 -2.053 1.087", "H 2.482 0.837 1.729", "H 2.161 3.548 -0.817", "H 0.810 0.093 -1.962", "H 1.651 -1.208 1.116", "H -0.261 2.261 0.909", "H -0.209 -1.823 -2.868", "H -0.152 -1.614 0.567", "H -0.895 -1.191 -0.900", "H 1.069 -2.350 2.008", "H -1.185 -0.625 -2.977"], "the products' complex": ["O -1.960 1.355 1.155", "Si -1.109 0.344 2.106", "O -1.869 0.450 3.544", "O -1.135 -1.192 1.470", "O 0.458 0.711 2.300", "Si -0.335 0.942 -2.614", "F 0.782 1.267 -3.826", "F -1.472 0.607 -1.398", "F -1.546 1.470 -3.572", "Cl 0.607 2.341 -1.329", "O 0.639 -1.839 -0.348", "O 0.098 -0.681 -2.581", "O 2.446 -0.271 0.641", "H -1.835 1.237 0.190", "H -1.444 0.068 4.326", "H -1.997 -1.602 1.290", "H 2.825 0.366 0.012", "H 1.161 0.393 1.689", "H 0.368 -1.423 -1.242", "H 0.785 -0.928 -3.222", "H 1.429 -1.293 -0.013", "H 3.203 -0.667 1.104", "H -0.100 -1.656 0.318"], "intermediate 3": ["O -2.393 -0.248 -2.378", "Si -1.038 -0.293 -1.479", "O -0.324 -1.747 -1.492", "O 0.095 0.759 -2.071", "O -1.477 0.113 0.024", "Si -1.384 1.067 1.331", "F -2.678 1.436 2.222", "F 0.061 1.393 2.000", "F -1.421 2.506 0.516", "Cl 0.604 -2.595 1.327", "O -1.374 -0.565 2.347", "O 2.582 0.544 -1.334", "O 2.401 -0.078 1.034", "H -2.354 -0.475 -3.320", "H -0.005 -2.110 -0.628", "H -0.160 1.676 -2.262", "H 1.884 -0.920 1.124", "H -0.720 -1.272 2.049", "H -1.307 -0.498 3.316", "H 3.012 -0.173 -1.834", "H 1.636 0.637 -1.684", "H 2.511 0.247 -0.278", "H 1.850 0.597 1.471"]}, "run_times": ["search by a learned potential (OrbMol-v2) plus a model of solvation, 3 runs (11 to 23 atoms): 83 to 1,296 s each on 16 vCPUs (AMD EPYC, Intel Xeon).", "convergence of saddles, with the descents to their ends, by B3LYP-D4 in C-PCM water, in PySCF, 8 runs (23 atoms): 384 to 1,771 s each on 8 vCPUs (AMD EPYC, Intel Xeon).", "relaxation of the lowest candidates by B3LYP-D4 in C-PCM water, in PySCF, 5 runs (23 atoms): 286 to 481 s each on 8 vCPUs (AMD EPYC).", "vibrations by B3LYP-D4 in C-PCM water, in PySCF, 9 runs (12 to 23 atoms): 113 to 1,572 s each on 16 vCPUs (AMD EPYC, Intel Xeon).", "def2-TZVPD single points in PySCF, in four functionals in SMD water, and in ωB97M-V also in C-PCM and a vacuum, 15 runs (2 to 23 atoms): 9 to 1,188 s each on 4 vCPUs (AMD EPYC, Intel Xeon).", "relaxation of the lowest candidates by B3LYP-D4 in C-PCM water, in PySCF, 5 runs (2 to 12 atoms): 16 to 435 s each on 4 vCPUs (AMD EPYC).", "vibrations by B3LYP-D4 in C-PCM water, in PySCF, 4 runs (2 to 11 atoms): 7 to 170 s each on 4 vCPUs (AMD EPYC).", "search by a learned potential (OrbMol-v2) plus a model of solvation, 3 runs (2 to 9 atoms): 9 to 208 s each on 4 vCPUs (AMD EPYC)."]}